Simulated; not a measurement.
{"formula": "Bi2Cu2ZrO4S2", "space_group": "I4/mmm", "property": "elastic stiffness", "method": {"name": "r²SCAN, from the stresses under strains of about 1% with the atoms relaxed, at 0 K", "program": "dft", "known_error": "In our tests of r²SCAN on semiconductors and insulators without moments, the bulk modulus was typically 6% from the measured one (167 crystals), and the shear modulus 4%, mostly too high (57)."}, "notes": ["The constants are the independent ones, in Voigt's notation, with x along a and y in the plane of a and b.", "The first three moduli are a polycrystal's, as Hill's means of Reuss's and Voigt's bounds, and they give the sound speeds and the Debye temperature. The hydrostatic bulk modulus is a single crystal's, in the limit of zero pressure. The minimum conductivity is Cahill's estimate of what vibrations alone would carry in the same solid fully disordered, at high temperature, and isn't the crystal's.", "An elastically stable crystal can still have unstable vibrations.", "The values leave out spin–orbit coupling.", "The remaining notes are on the crystal's structure and ground state.", "r²SCAN binds monovalent Cu in oxides too weakly against divalent Cu and the metal, by about 0.1 eV for each Cu atom in our test against measurement. So it makes Cu₂O unstable against CuO and Cu, though the real one is stable.", "The ground state's two gaps alone don't show whether spin–orbit coupling has inverted the bands.", "r²SCAN puts Cu's and Ag's filled d levels too high, so such a compound's gap is typically 0.8 to 1.5 eV too narrow, and can close.", "With spin–orbit coupling a gap in r²SCAN is usually too narrow, unless the bands are inverted, so it needn't be nearer the real one than the gap without."], "values": {"bulk_modulus_GPa": 122, "shear_modulus_GPa": 53.8, "young_modulus_GPa": 141, "poisson_ratio": 0.31, "elastically_stable": true, "elastic_constants_GPa": {"C11": 223, "C12": 117, "C13": 71.4, "C33": 161, "C44": 38.1, "C66": 92.6}, "density_g_per_cm3": 7.94, "hydrostatic_bulk_modulus_GPa": 119, "bulk_modulus_bounds_GPa": [119, 125], "shear_modulus_bounds_GPa": [50.6, 57.0], "universal_anisotropy_index": 0.69, "bulk_over_shear_modulus": 2.26, "young_moduli_along_x_y_z_GPa": [154, 154, 131], "linear_compressibilities_along_x_y_z_per_TPa": [2.02, 2.02, 4.41], "longitudinal_sound_speed_km_per_s": 4.94, "transverse_sound_speed_km_per_s": 2.6, "mean_sound_speed_km_per_s": 2.91, "debye_temperature_K": 355, "minimum_lattice_thermal_conductivity_W_per_m_K": 0.95}, "structure": {"cell": {"a": 3.74, "c": 22.87}, "sites": [["Bi", "4e", 0, 0, 0.3878], ["Cu", "4d", 0, 0.5, 0.25], ["Zr", "2a", 0, 0, 0], ["O", "8g", 0, 0.5, 0.0546], ["S", "4e", 0, 0, 0.1852]], "relaxed_in": "r²SCAN", "starting_structure": "a calculated one from the Alexandria database"}, "ground_state": {"method": "r²SCAN", "program": "dft", "energy_above_hull_meV_per_atom": 40, "magnetic_order": "none"}, "run_times": {"this_property": ["r²SCAN relaxation in a fixed cell for the elastic constants, 5 runs (11 atoms, 324 k-points): from 9 s (2 steps) to 24 s (5 steps) on 16 vCPUs (AMD EPYC), summing to 96 s."]}}